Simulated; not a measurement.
{"formula": "LaPTe", "space_group": "Pnma", "property": "relaxed structure and formation energy", "method": {"name": "r²SCAN+rVV10", "program": "dft"}, "notes": ["A learned potential took the relaxation's first steps, and DFT finished it. No distortion of lower symmetry was looked for, except any that an order of spins or orbitals brings, so the crystal may be unstable against one.", "The values with spin–orbit coupling rest on a further run, with no atom moved. All the others leave it out.", "The hull is built from a list of measured and predicted phases of these elements, in the same method. Most of those were relaxed by a learned potential and then loosely by DFT, which in a few left the potential's cell as it was.", "The formation energy is relative to double hcp La, black P (measured enthalpies usually start from red P or else from white P, which lies higher) and trigonal Te."], "caution": "Some of these results are doubtful; see the notes after them.", "structure": {"cell": {"a": 7.885, "b": 4.063, "c": 10.223}, "sites": [["La", "4c", 0.2277, 0.25, 0.1548], ["P", "4c", 0.0762, 0.25, 0.4643], ["Te", "4c", 0.0905, 0.25, 0.8506]], "relaxed_in": "r²SCAN+rVV10", "before_relaxation": {"source": "a calculated one from the Alexandria database", "space_group": "Pnma", "cell": {"a": 7.858, "b": 4.078, "c": 10.296}, "sites": [["La", "4c", 0.2285, 0.25, 0.1543], ["P", "4c", 0.0766, 0.25, 0.4648], ["Te", "4c", 0.0922, 0.25, 0.851]]}}, "values": {"formation_energy_eV_per_atom": -1.433, "energy_above_hull_meV_per_atom": 55, "cohesive_energy_eV_per_atom": 4.86, "band_gap_eV": 0.0, "states_at_fermi_level_per_eV_per_atom": 0.06, "unenhanced_sommerfeld_coefficient_mJ_per_K2_per_mol_of_atoms": 0.14, "density_g_per_cm3": 6.03, "volume_Å3_per_atom": 27.29, "magnetic_order": "none", "formation_energy_with_spin_orbit_eV_per_atom": -1.431, "band_gap_with_spin_orbit_eV": 0.0, "states_at_fermi_level_with_spin_orbit_per_eV_per_atom": 0.06, "dimensions_of_bonding": 3, "is_polar": false, "nearest_neighbours_Å": {"P–P": 2.47, "La–P": 3.01, "La–Te": 3.19}, "neighbours": {"La": "4 P (1 at 3.01, 2 at 3.21 and 1 at 3.38 Å) and 5 Te (2 at 3.19, 2 at 3.23 and 1 at 3.29 Å)", "P": "2 P at 2.47 Å (111° apart) and 4 La (1 at 3.01, 2 at 3.21 and 1 at 3.38 Å)", "Te": "5 La (2 at 3.19, 2 at 3.23 and 1 at 3.29 Å)"}, "lowest_mixture_of_other_formulas": [{"formula": "La2Te3", "space_group": "Pnma", "share_of_atoms": 0.556, "formation_energy_eV_per_atom": -1.885, "structure_is_by_analogy": true}, {"formula": "LaP5", "space_group": "P2_1/m", "share_of_atoms": 0.222, "formation_energy_eV_per_atom": -0.697, "structure_is_from": "the Materials Project"}, {"formula": "LaP2", "space_group": "Cc", "share_of_atoms": 0.222, "formation_energy_eV_per_atom": -1.285, "structure_is_from": "the Materials Project"}], "energy_above_that_mixture_meV_per_atom": 55}, "notes_on_the_results": {"notes": ["The states at the Fermi level are averaged over about 0.1 eV. Its bands overlap so little that this average may be what gives it most of them, so they and the Sommerfeld coefficient are only rough.", "Through its 4 P and 5 Te, La shares faces with 4 La, edges with 8 La, and corners with 4 La.", "Another structure of this formula, one built by analogy with a form of LaPS, in space group Pnma too but with its atoms arranged differently, lies 39 meV per atom below the crystal. That structure has a formation energy of −1.472 eV per atom and 28.0 Å³ per atom, and is listed with 24 atoms in its primitive cell. On its own mesh of k-points, that structure's gap is 0.7 eV in r²SCAN+rVV10 (a full calculation, which looks between those k-points, may find it up to 1 eV narrower, or closed).", "The relaxed crystal is itself among the listed phases, one built by analogy with a form of LaAsTe.", "No moments survive from a start with parallel spins.", "It has no gap, as the valence and conduction bands overlap, by at least 0.03 eV.", "With spin–orbit coupling it has no gap, as the valence and conduction bands touch. Without it there is none, as they overlap by at least 0.03 eV.", "Its bands, in r²SCAN+rVV10, touch or overlap only slightly, and that functional can close a real gap."], "on_the_method": {"known_error": "On compounds with a large volume per atom in our tests, it missed measured formation enthalpies by 0.06 eV per atom and volumes by 1.7% on average. Its competing phases and elements may have used any of our builds. Put on one zero, their energies agreed within 0.13 meV per atom in nine of ten, but about one magnetic run in fifty ended in another state."}}, "run_times": {"relaxation_and_ground_state": ["The learned potential PET-MAD, first guess at the structure, which DFT may not use (12 atoms): 14 s on 4 vCPUs (AMD EPYC).", "r²SCAN+rVV10 single point, 5 runs (12 atoms): from 9 s (40 k-points, light settings) to 18 s (128 k-points) on 4 vCPUs (AMD EPYC), summing to 68 s.", "r²SCAN+rVV10 relaxation (12 atoms, 120 k-points, 6 steps): 12 s on 16 vCPUs (AMD EPYC).", "r²SCAN+rVV10 single point with band energies, 4 runs (12 atoms, 72 k-points): from 8 s (bands at 36 k-points) to 27 s (bands at 415 k-points) on 16 vCPUs (AMD EPYC), summing to 58 s.", "r²SCAN+rVV10 single point with band energies (12 atoms, 72 k-points, bands at 21 k-points): 16 s on 4 vCPUs (AMD EPYC).", "r²SCAN+rVV10 single point with density of states (12 atoms, 72 k-points, 576-point k-mesh for the density of states): 18 s on 16 vCPUs (AMD EPYC).", "r²SCAN+rVV10+SOC single point with density of states (12 atoms, 72 k-points, 576-point k-mesh for the density of states): 4.5 min on 16 vCPUs (AMD EPYC).", "r²SCAN+rVV10+SOC single point with band energies (12 atoms, 72 k-points, bands at 15 k-points): 19 s on 16 vCPUs (AMD EPYC).", "Together these used 1.8 vCPU-hours."]}}